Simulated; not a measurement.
{"formula": "Y2H2BrCl3", "space_group": "P3m1", "property": "band gap", "method": {"name": "HSE06, without phonons or spin–orbit coupling, but for the values that name the coupling", "program": "dft"}, "values": {"band_gap_eV": 5.12, "gap_type": "direct", "valence_top_at": "Γ", "conduction_bottom_at": "Γ", "least_direct_gap_eV": 5.12, "band_gap_with_spin_orbit_eV": 5.05}, "structure": {"cell": {"a": 3.751, "c": 13.212}, "sites": [["Y", "1a", 0, 0, 0], ["Y", "1a", 0, 0, 0.4877], ["H", "1b", "1/3", "2/3", 0.4878], ["H", "1c", "2/3", "1/3", 0.9984], ["Br", "1b", "1/3", "2/3", 0.8534], ["Cl", "1b", "1/3", "2/3", 0.1314], ["Cl", "1c", "2/3", "1/3", 0.3557], ["Cl", "1c", "2/3", "1/3", 0.6198]], "relaxed_in": "r²SCAN+rVV10", "starting_structure": "a calculated one from the Open Quantum Materials Database"}, "ground_state": {"method": "r²SCAN+rVV10", "program": "dft", "energy_above_hull_meV_per_atom": 1, "band_gap_eV": 4.46, "magnetic_order": "none"}, "notes_on_the_results": {"notes": ["The gap with spin–orbit coupling is HSE06's, less the 0.07 eV that the coupling takes from the gap in r²SCAN on this structure."], "on_the_method": {"known_error": "In our tests on ten ionic halides to which it gave 4 to 6 eV, HSE06 was 1.1 to 2.6 eV narrower than the measured band gap."}}, "run_times": {"this_property": ["HSE06 single point with band energies (8 atoms, 36 k-points, bands at 3 k-points): 11 s on 16 vCPUs (AMD EPYC).", "r²SCAN single point, 2 runs (8 atoms): 5 s (72 k-points) and 12 s (300 k-points) on 4 vCPUs (Intel Xeon).", "r²SCAN single point with band energies, 3 runs (8 atoms, 72 k-points): from 5 s to 11 s (both of those: bands at 15 k-points) on 4 vCPUs (Intel Xeon), summing to 26 s.", "r²SCAN+SOC single point with band energies (8 atoms, 72 k-points, with a search for the band edges over many further k-points): 14 s on 16 vCPUs (AMD EPYC).", "Together these used 9.5 vCPU-minutes.", "Of these, the runs added for a study of the band edges with spin–orbit coupling (methods run: r²SCAN, r²SCAN+SOC) used 6.6 vCPU-minutes.", "A calculation may also rest on runs that weren't added for it."]}}